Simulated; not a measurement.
{"formula": "Er", "space_group": "P6_3/mmc", "property": "the elastic constants, and the bulk, shear and Young's moduli, in a hybrid", "method": {"name": "small strains in a hybrid, starting from the crystal as relaxed in HSEsol", "program": "dft", "run_in": "HSEsol", "as_run": ["There are no reliable elastic constants in HSEsol. The change in r²SCAN's energies between the two k-meshes doesn't fit a stress that is linear in the strain, so it can't correct for the coarse k-mesh."], "in_general": "The crystal is strained slightly along each independent direction, in the hybrid that relaxed it and its own magnetic order. Each cell's atoms are relaxed on a coarse k-mesh, and r²SCAN's change of stress on a fine one corrects for that, except in a magnetic or correlated insulator, or where a strain nearly closes r²SCAN's gap. The moduli are Hill's means at 0 K. The DFT code relaxes the crystal and each strained cell's atoms, and gives the stresses. Our own scripts combine them and fit the constants.", "caveats": ["Those differ slightly, which adds to the error of any difference between the runs, and can by itself fail a check.", "Our PAW files hold the 4f electrons of Er in the core, as those of a trivalent ion, so its 4f moments and levels are left out unless a method treats that shell by name."]}, "caution": "Some of these results are doubtful; see the notes after them.", "values": {"bulk_modulus_in_GPa": null, "shear_modulus_in_GPa": null, "Young's_modulus_in_GPa": null}, "structure": {"cell": {"a": 3.533, "c": 5.641}, "sites": [["Er", "2c", "1/3", "2/3", 0.25]], "relaxed_in": "HSEsol", "starting_structure": "a measured one from the Crystallography Open Database"}, "notes_on_the_results": {"notes": ["There are no reliable elastic constants in HSEsol. The change in r²SCAN's energies between the two k-meshes doesn't fit a stress that is linear in the strain, so it can't correct for the coarse k-mesh.", "A linear fit to the stresses all the same gives, in GPa, C₁₁ = 94.7, C₁₂ = 31.7, C₁₃ = 16.9, C₃₃ = 96.4, C₄₄ = 35.1 (atoms relaxed under strains of about 2%, x along a and y in the plane of a and b). Hill's mean of those gives a bulk modulus of 46.2 GPa and a shear modulus of 34.8 GPa. These numbers may be far off, and don't count as results."]}, "run_times": {"this_calculation": ["r²SCAN relaxation in a fixed cell for the elastic constants, 5 runs (2 atoms, 7,935 k-points, spin-polarised): from 12 s (1 step) to 3.6 min (3 steps) on 16 vCPUs, summing to 6.2 min.", "HSEsol relaxation in a fixed cell for the elastic constants, 5 runs (2 atoms, 847 k-points, spin-polarised): from 2.5 min (1 step) to 14 min (5 steps) on 16 vCPUs, summing to 36 min.", "r²SCAN single point for the elastic constants, 7 runs (2 atoms, spin-polarised): from 8 s to 28 s (both of those: 847 k-points) on 4 vCPUs, summing to 1.8 min.", "r²SCAN single point for the elastic constants, 3 runs (2 atoms, 7,935 k-points, spin-polarised): 33 to 50 s each on 4 vCPUs, summing to 2.0 min.", "r²SCAN single point for the elastic constants, 2 runs (2 atoms, 7,935 k-points, spin-polarised): 35 to 46 s each on 16 vCPUs (AMD EPYC).", "HSEsol single point for the elastic constants, 2 runs (2 atoms, 1,176 k-points, spin-polarised): 6.5 to 8.3 min each on 16 vCPUs (AMD EPYC).", "HSEsol single point for the elastic constants, unfinished (2 atoms, 1,176 k-points, spin-polarised): 5.0 h on 16 vCPUs (AMD EPYC).", "Together these used 96 vCPU-hours."]}}